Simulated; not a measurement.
{"fragment": "AlHI2", "formula": "AlHI2", "face": "RhAl(110)", "about": "Part of a network of reactions for the thermal atomic layer deposition of RhAl on itself. The slab was cut from the crystal at rev-vdW-DF2's lattice (a = 2.990 Å), and is 6.4 Å thick, with its lowest 50% of atoms held and Al and Rh outermost. In rev-vdW-DF2 it had the lowest surface energy of 8 endings of 5 low-index faces that aren't polar, each in its smallest cell, at chemical potentials midway between those of the film's equilibria with its two neighbouring solids. In rev-vdW-DF2's tests of this slab with Cl, CO and an adatom, a finer k-mesh than the energies' moved an energy of adsorption by up to 0.04 eV (2.3%), a wider cell (where the site was the same) by 0.009 eV (0.5%), and more held layers by 0.06 eV (3.7%), where the percentages are of those energies' mean size.", "method": "Plane-wave PAW DFT. rev-vdW-DF2 made the structures and vibrations, from starts that learned potentials proposed, and r²SCAN+rVV10, optB88-vdW and RPBE are single points on those structures. optB88-vdW is close kin to rev-vdW-DF2, so their agreement shows little, and RPBE has no dispersion, so it binds large fragments too weakly. A star marks what is adsorbed. Each fragment is alone in its cell on a clean face, where a film that grows is crowded and rough. Energies are electronic, with no zero-point energy unless they say so. The slab is Al32Rh32, with its lowest 32 atoms held, in a cell of 1.01 nm² by 22.5 Å, with a dipole correction. Its k-mesh is 2×2 shifted for structures and 3×3 for energies, which are extrapolated from a Gaussian smearing of 0.2 eV. Each energy had a search for lower electronic states. rev-vdW-DF2's also tested for a magnet, and the other methods have spin only where it found one. Free molecules and solids were relaxed in rev-vdW-DF2 too, in cells and meshes of their own, and each method has one cutoff for them and the slab. Atoms count as bonded within 1.22 times the sum of their covalent radii plus 0.1 Å, and hollows of different stacking aren't told apart. Wavenumbers are with the slab held still, so by the reduced mass the stretch of a bond to one of its atoms is too low, by up to about half where that atom is much the lighter.", "search": "The learned potential PET-MAD relaxed 112 starts, which were made by docking it at random sites. It then tried 64 changes to the lowest. Another learned potential relaxed 144 more starts. DFT relaxed 6 of the proposed structures.", "known_errors": ["Against 9 binding energies of H, O and small molecules on Ru, Rh and Ir, derived from measurements, the mean absolute error was 0.33 eV (29% of the mean size) in rev-vdW-DF2, 0.49 (43%) in r²SCAN+rVV10, 0.33 (29%) in optB88-vdW and 0.29 (25%) in RPBE. In rev-vdW-DF2, all of them were too strong. RPBE's error is mostly that of NH₃ and two alkanes, which it binds too weakly or not at all. In rev-vdW-DF2, 7 differences between them of over 0.2 eV (0.61 on average) were 25% off, and 100% had the right sign. So rev-vdW-DF2 missed our pass mark (0.2 eV and 25%, with differences under 50% off and 85% right in sign). Trends between faces are barely tested. No measured case had a halogen, a precursor or a large ligand, or was on Mo or a compound.", "In all 26 whole reactions that were checked against tabulated enthalpies (of metal halides, carbonyls and RuO₄), all four methods put the way from the gaseous precursor to the film too far uphill, by a mean 1.6 to 1.9 eV a molecule (47% to 57% of the mean size). Their spread doesn't show this error, and how it's shared among the steps is unknown.", "A random 75 early fragments were searched again, about three times as hard and from another seed. In rev-vdW-DF2 that found a state over 0.1 eV lower (3% of a mean formation energy) in 6 of them, by at most 0.8 eV. The larger ones among them had had about 50 to 65 starts on PET-MAD, where later ones have 112."], "first_starts_that_became_something_else_on_PET-MAD": {"AlHI* + I*": 39, "AlI* + H* + I*": 31, "AlH* + 2 I*": 24, "Al* + H* + 2 I*": 3}, "adsorption_energy_eV": {"reaction": "AlHI2(g) → AlHI2*", "rev-vdW-DF2": -3.11, "r²SCAN+rVV10": -3.45, "optB88-vdW": -2.94, "RPBE": -1.83, "range": "1.62 eV, 57% of their mean size (0.51 eV without RPBE)", "signs": "agree"}, "formation_energy_eV": {"reaction": "Al(solid) + 2 HI(g) → AlHI2* + 0.5 H2(g)", "rev-vdW-DF2": -4.53, "r²SCAN+rVV10": -4.9, "optB88-vdW": -4.58, "RPBE": -3.28, "range": "1.62 eV, 37% of their mean size (0.37 eV without RPBE)", "signs": "agree"}, "desorption": {"about": "Whole, by detailed balance with an ideal gas, assuming that every collision sticks with no barrier, on 15 sites a nm². It may react sooner. The adsorbate's atoms vibrate harmonically on a rigid slab, with imaginary modes and those under 50 cm⁻¹ raised to that, which understates the entropy of what is loosely bound.", "°C": [200, 300, 400], "rev-vdW-DF2_zero_point_change_on_adsorbing_eV": 0.01, "free_energy_of_adsorption_at_10_Pa_eV": {"rev-vdW-DF2": [-1.78, -1.52, -1.26], "r²SCAN+rVV10": [-2.13, -1.87, -1.61], "optB88-vdW": [-1.62, -1.36, -1.1], "RPBE": [-0.51, -0.25, 0.01]}, "log10_rate_constant_per_s": {"rev-vdW-DF2": [-15.3, -9.7, -5.8], "r²SCAN+rVV10": [-19.0, -12.8, -8.4], "optB88-vdW": [-13.5, -8.3, -4.6], "RPBE": [-1.7, 1.5, 3.7], "range": [17.3, 14.3, 12.1], "range_without_RPBE": [5.5, 4.5, 3.8]}}, "in_rev-vdW-DF2": {"bonded": "Al to 2 Al and 2 Rh; I to 1 Al and 2 Rh (×2)", "bonds_to_the_slab_Å": {"Al1–Rh(s)": [2.45, 2.45], "Al1–Al(s)": [2.88, 3.02], "I3–Rh(s)": [2.76, 2.93], "I3–Al(s)": [3.01], "I4–Rh(s)": [2.76, 2.94], "I4–Al(s)": [3.01]}, "own_bonds_Å": {"Al1–H2": 1.58}, "bader_charge_e": 0.44, "bader_charges_e": {"Al1": 1.76, "H2": -0.68, "I3": -0.32, "I4": -0.32}, "work_function_eV": {"clean": 5.05, "with_it": 4.82}, "d_band_centre_of_the_bonded_atoms_when_clean_eV": -1.61, "largest_move_of_a_slab_atom_Å": 0.17, "wavenumbers_cm-1": "27 27 52 57 101 104 108 186 302 384 530 1885", "structure_Å": "Al1 0.00 0.00 1.93; H2 -0.04 0.03 3.52; I3 -1.52 -2.89 2.31; I4 2.22 2.39 2.32; Al(s) -1.71 1.20 -0.05; Al(s) 1.87 -1.32 -0.04; Rh(s) -0.77 -1.26 -0.02; Rh(s) 0.93 1.15 -0.02; Al(s) 0.15 -3.78 -0.02; Rh(s) -2.49 -3.65 -0.15; Al(s) 3.62 1.11 -0.02; Rh(s) 2.61 3.56 -0.15"}, "doubts": ["Some of these results are doubtful; see the notes after them."], "notes_on_the_results": {"doubts": ["In DFT 4 of its 6 starts didn't stay whole, and the lowest of those became AlHI* + I*, so this minimum may be a high and short-lived one, whose energy is no guide to how strongly the face binds it."]}, "run_times": ["a search for a fragment's poses with the learned potential PET-MAD (68 atoms): 455 s on 16 vCPUs (Intel Xeon).", "relaxations with a learned potential, and not DFT (68 atoms): 22 s on one shared H100.", "rev-vdW-DF2 relaxation of a slab, 7 runs (64 to 68 atoms): 20 to 224 s each on 16 vCPUs (AMD EPYC, Intel Xeon).", "rev-vdW-DF2 single point on a slab, with a search for lower electronic states, 3 runs (64 to 68 atoms): 12 to 220 s each on 16 vCPUs (AMD EPYC, Intel Xeon).", "r²SCAN+rVV10 single point on a slab, with a search for lower electronic states, 2 runs (64 to 68 atoms): 55 to 151 s each on 16 vCPUs (AMD EPYC).", "optB88-vdW single point on a slab, with a search for lower electronic states, 2 runs (64 to 68 atoms): 19 to 32 s each on 16 vCPUs (AMD EPYC).", "RPBE single point on a slab, with a search for lower electronic states, 2 runs (64 to 68 atoms): 16 to 23 s each on 16 vCPUs (AMD EPYC).", "rev-vdW-DF2 force constants of an adsorbate by finite differences in the DFT code (68 atoms): 547 s on 16 vCPUs (Intel Xeon)."]}